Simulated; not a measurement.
{"formula": "Al2O3", "crystal": "Al2O3", "space_group": "R-3c", "property": "how much a point defect lowers the lattice thermal conductivity", "of": {"defect": "S on O's site", "site": "18e (0.3063, 0, 0.25)", "charge": 4, "unpaired_electrons": 0, "guest's_distance_from_that_site_in_r²SCAN_Å": 1.33, "masses_amu": {"S": 32.1, "O": 16.0}, "1e20_per_cm3_as_percent_of_the_atoms": 0.085}, "series": ["Defects on O's site in Al2O3, at a charge of +4, as scatterers of heat", "S on O's site in Al2O3, at each charge, as a scatterer of heat", "S on O's site in different crystals, at a charge of +4, as a scatterer of heat"], "method": {"programs": "VASP 6.6.1 for the forces, phono3py 4.13 for three-phonon scattering and the Boltzmann equation, FourPhonon 1.3 for four-phonon scattering, and our own scripts for the sum over the three lowest branches, isotope scattering (by Tamura's formula), relaxations, force constants and T-matrix", "steps": ["The defect's spin and starting structure were taken from a separate search of ours in VASP, among several structures. By that search's energies in r²SCAN, set against HSE06's band edges, this is its stable charge for Fermi levels from 1.24 to 2.03 eV above the valence-band top, in a gap of 8.11 eV.", "It was relaxed in r²SCAN in supercells of 80 and 160 sites, and from r²SCAN's structure in HSE06 and in PBEsol in 80, each at that method's own lattice constants, in a uniform background charge. Its distances and stretching constants are given for the large supercell in r²SCAN, and for the small one in the other two.", "In each of those, force constants were calculated for the guest and its first neighbours, and for any far-moved or spin-bearing atoms and their neighbours, by moves of ±0.02 Å, with symmetry used for equivalent atoms. In r²SCAN's small supercell that was done for the nearest 23 atoms, out to about the second neighbours, and every method takes the outer ones' part from there. In r²SCAN's large supercell it was also done for 6 atoms at the ends of the bonds beyond those that the strain weakens most, and every method takes their part from there. HSE06 and PBEsol take the change from the small supercell to the large one from r²SCAN. Further out, to about 8 Å, the change in the force constants comes from the defect's strain and the pure crystal's third-order constants.", "Each phonon's rate of scattering is the T-matrix's, which holds to all orders for one defect in an endless crystal (after Mingo and others, 2010). It's averaged over the defect's orientations, multiplied by the concentration, and added to the phonon's other rates. A rate that is given for a frequency is a weighted mean over the phonons within about 12% of it, each scaled to it as the fourth power (or within about 20% and as the square, for the pure crystal's). So near a sharp resonance it can be far from the rate at that very frequency. Mass and bonds interfere, so their separate parts don't add up to the whole. A resonance here is a frequency at which one scattering channel's phase shift rises through an odd multiple of π/2, where that channel scatters as strongly as it can. It may be sharp or very broad, and is counted only if the shift goes on by at least 0.1π before it falls back. The shifts are found with the crystal's spectrum smoothed over about 0.2% of its highest frequency, so a resonance that needs a sharper feature of that spectrum, such as a flat band's edge, isn't counted. In 200 tests on coarser grids of frequencies and wavevectors, 96% gave the same result within 3%. In the others the lowest resonance moved by up to 60%, or was found on only one grid.", "The pure crystal was relaxed in each method, at 0 K and with no thermal expansion. HSE06's was relaxed in r²SCAN with the hybrid's change in the forces and stress added, as found in a supercell of 80 atoms.", "Its harmonic force constants come from moving each atom by ±0.02 Å, in r²SCAN in a supercell of 160 atoms. HSE06's and PBEsol's are those, plus the method's own difference from r²SCAN in 80 atoms. Each supercell has one k-point, away from Γ, and a cutoff of 420 eV. The dipoles' long-range part has VASP's Born charges in PBEsol, and the electronic permittivity in r²SCAN from our DFT code. It's multiplied by 1.01 in HSE06 and 0.92 in PBEsol, as fitted to their distant force constants.", "Its third- and fourth-order constants were fitted to the forces in small, randomly shaken supercells, in r²SCAN and in PBEsol. HSE06 has no fit of its own. It takes r²SCAN's, with the third order multiplied by 0.99, the ratio of the two methods' cubic forces in one shaken supercell.", "The conductivity is the lattice's alone, with three-phonon, four-phonon and natural isotope scattering, and is a mean over directions unless one is named. Relaxation times were summed over a mesh of 2,535 wavevectors, except in the three lowest branches, which our own script summed over 6,000 distinct ones that crowd towards Γ. There the three- and four-phonon rates are interpolated, with the three-phonon ones near Γ calculated on meshes two and four times as fine. For longer waves than were calculated, both are taken to fall as the square of the frequency. What the full solution of the Boltzmann equation adds to the relaxation times' result was taken from a mesh of 441 wavevectors, and the tunnelling between branches was added."], "known_error": "This method missed our pass mark against measurements at 300 K. For 11 impurities that give few free carriers, r²SCAN's added thermal resistivity is typically off by a factor of 1.6, either way, where the mark was 1.5. The worst three are off by 2.5 to 3, and the conductivity itself typically by 22%. Of 21 pairs of their samples that differ clearly, 15 are in the right order. A twelfth impurity gave no result. No oxide is in that check. It's much worse for dopants that give free carriers. For five in Si, 3C-SiC and GaN, the measured added resistivity is typically four times r²SCAN's, and can be far more, probably because the carriers' own scattering is left out. So these values aren't those of a crystal with that many free carriers. The change in the force constants is cut off beyond the nearest atoms, in every method alike. Against r²SCAN's own forces for a frozen sound wave, on ten dopants, that put the bonds' part of the scattering off by about 10% in the middle of the acoustic band, and by a typical factor of 1.5 (2.7 at worst) at the lowest frequencies tested, either way. Against published calculations of 12 defects, r²SCAN's added resistivity is within 40% for nine. For three shallow dopants it's about two to four times smaller than theirs, which we haven't explained."}, "results": {"r²SCAN": {"mean_conductivity_at_300_K_without_free_carriers_W_per_m_K": {"pure": 38.8, "1e17 per cm³": 38.8, "1e18 per cm³": 38.5, "1e19 per cm³": 35.8, "1e20 per cm³": 24.1, "1e21 per cm³": 11.0}, "defects_per_cm3_that_lower_it_by": {"a tenth": 1.3e+19, "half": 2e+20}, "with_1e20_defects_per_cm3": {"fall_at_300_K_percent": 38, "added_thermal_resistivity_at_300_K_m_K_per_kW": 16, "conductivity_at_300_K_with_part_of_the_scattering_W_per_m_K": {"the change of mass alone": 37.7, "the change of the bonds alone": 24.5}, "other_conductivities_W_per_m_K": {"across c, at 300 K": {"pure": 38.9, "with_defects": 24.2}, "along c, at 300 K": {"pure": 38.7, "with_defects": 23.8}, "at 200 K": {"pure": 76.0, "with_defects": 37.9}, "at 400 K": {"pure": 26.5, "with_defects": 18.6}, "at 600 K": {"pure": 16.7, "with_defects": 13.3}, "with boundaries that limit free paths to 20 nm, at 300 K": {"pure": 13.3, "with_defects": 8.93}, "with boundaries that limit free paths to 100 nm, at 300 K": {"pure": 22.5, "with_defects": 13.1}, "with boundaries that limit free paths to 1000 nm, at 300 K": {"pure": 32.2, "with_defects": 18.6}}, "below_which_half_of_the_heat_is_carried_by_relaxation_times_at_300_K": {"frequency_THz": {"pure": 5.1}, "free_path_nm": {"pure": 53}}, "mean_scattering_rates_of_phonons_at_300_K_per_ns": {"2 THz": {"by_the_defects": 3.5, "by_their_mass_alone": 0.025, "by_their_bonds_alone": 3.4, "in_the_pure_crystal": 33}, "3 THz": {"by_the_defects": 20, "by_their_mass_alone": 0.14, "by_their_bonds_alone": 19, "in_the_pure_crystal": 75}, "4 THz": {"by_the_defects": 110, "by_their_mass_alone": 0.48, "by_their_bonds_alone": 83, "in_the_pure_crystal": 130}, "6 THz": {"by_the_defects": 470, "by_their_mass_alone": 3.7, "by_their_bonds_alone": 450, "in_the_pure_crystal": 260}, "8 THz": {"by_the_defects": 370, "by_their_mass_alone": 14, "by_their_bonds_alone": 360, "in_the_pure_crystal": 360}, "12 THz": {"by_the_defects": 300, "by_their_mass_alone": 27, "by_their_bonds_alone": 300, "in_the_pure_crystal": 350}}}, "lowest_resonance": {"frequency_THz": 4.6}, "the_guest's_neighbours": [{"to": "1 O", "distance_Å": 1.59, "stretching_constant_eV_per_Å2": 24.7}, {"to": "1 O", "distance_Å": 1.61, "stretching_constant_eV_per_Å2": 22.7}, {"to": "1 Al", "distance_Å": 2.37, "stretching_constant_eV_per_Å2": 4.5}, {"to": "1 Al", "distance_Å": 2.89, "stretching_constant_eV_per_Å2": 1.8}, {"to": "1 Al", "distance_Å": 3.0, "stretching_constant_eV_per_Å2": 1.0}, {"to": "1 Al", "distance_Å": 3.09, "stretching_constant_eV_per_Å2": 0.2}], "O's_neighbours_in_the_pure_crystal": [{"to": "2 Al", "distance_Å": 1.85, "stretching_constant_eV_per_Å2": 6.7}, {"to": "2 Al", "distance_Å": 1.97, "stretching_constant_eV_per_Å2": 1.5}], "principal_stiffnesses_against_moving_that_atom_alone_eV_per_Å2": {"S": [10.6, 34.3, 38.6], "O in the pure crystal": [12.8, 19.9, 25.5]}}, "HSE06": {"mean_conductivity_at_300_K_without_free_carriers_W_per_m_K": {"pure": 36.7, "1e17 per cm³": 36.6, "1e18 per cm³": 36.4, "1e19 per cm³": 33.9, "1e20 per cm³": 23.1, "1e21 per cm³": 10.6}, "defects_per_cm3_that_lower_it_by": {"a tenth": 1.4e+19, "half": 2.1e+20}, "with_1e20_defects_per_cm3": {"fall_at_300_K_percent": 37, "added_thermal_resistivity_at_300_K_m_K_per_kW": 16, "conductivity_at_300_K_with_part_of_the_scattering_W_per_m_K": {"the change of mass alone": 35.7, "the change of the bonds alone": 23.5}, "other_conductivities_W_per_m_K": {"across c, at 300 K": {"pure": 36.7, "with_defects": 23.2}, "along c, at 300 K": {"pure": 36.6, "with_defects": 22.8}, "at 200 K": {"pure": 71.3, "with_defects": 36.0}, "at 400 K": {"pure": 25.2, "with_defects": 17.8}, "at 600 K": {"pure": 15.9, "with_defects": 12.8}, "with boundaries that limit free paths to 20 nm, at 300 K": {"pure": 12.9, "with_defects": 8.74}, "with boundaries that limit free paths to 100 nm, at 300 K": {"pure": 21.5, "with_defects": 12.7}, "with boundaries that limit free paths to 1000 nm, at 300 K": {"pure": 30.5, "with_defects": 17.9}}, "below_which_half_of_the_heat_is_carried_by_relaxation_times_at_300_K": {"frequency_THz": {"pure": 5.1}, "free_path_nm": {"pure": 51}}, "mean_scattering_rates_of_phonons_at_300_K_per_ns": {"2 THz": {"by_the_defects": 3.9, "by_their_mass_alone": 0.026, "by_their_bonds_alone": 3.8, "in_the_pure_crystal": 35}, "3 THz": {"by_the_defects": 22, "by_their_mass_alone": 0.14, "by_their_bonds_alone": 21, "in_the_pure_crystal": 80}, "4 THz": {"by_the_defects": 120, "by_their_mass_alone": 0.5, "by_their_bonds_alone": 92, "in_the_pure_crystal": 140}, "6 THz": {"by_the_defects": 480, "by_their_mass_alone": 3.9, "by_their_bonds_alone": 460, "in_the_pure_crystal": 280}, "8 THz": {"by_the_defects": 370, "by_their_mass_alone": 14, "by_their_bonds_alone": 360, "in_the_pure_crystal": 380}, "12 THz": {"by_the_defects": 300, "by_their_mass_alone": 27, "by_their_bonds_alone": 300, "in_the_pure_crystal": 380}}}, "lowest_resonance": {"frequency_THz": 4.6}, "the_guest's_neighbours": [{"to": "1 O", "distance_Å": 1.58, "stretching_constant_eV_per_Å2": 27.0}, {"to": "1 O", "distance_Å": 1.59, "stretching_constant_eV_per_Å2": 25.1}, {"to": "1 Al", "distance_Å": 2.36, "stretching_constant_eV_per_Å2": 4.7}, {"to": "1 Al", "distance_Å": 2.89, "stretching_constant_eV_per_Å2": 2.0}, {"to": "1 Al", "distance_Å": 2.99, "stretching_constant_eV_per_Å2": 1.2}, {"to": "1 Al", "distance_Å": 3.1, "stretching_constant_eV_per_Å2": 0.2}], "O's_neighbours_in_the_pure_crystal": [{"to": "2 Al", "distance_Å": 1.85, "stretching_constant_eV_per_Å2": 6.4}, {"to": "2 Al", "distance_Å": 1.97, "stretching_constant_eV_per_Å2": 1.4}], "principal_stiffnesses_against_moving_that_atom_alone_eV_per_Å2": {"S": [10.4, 36.8, 41.6], "O in the pure crystal": [12.7, 19.8, 25.4]}}, "PBEsol": {"mean_conductivity_at_300_K_without_free_carriers_W_per_m_K": {"pure": 35.9, "1e17 per cm³": 35.9, "1e18 per cm³": 35.6, "1e19 per cm³": 33.2, "1e20 per cm³": 22.5, "1e21 per cm³": 10.3}, "defects_per_cm3_that_lower_it_by": {"a tenth": 1.4e+19, "half": 2.1e+20}, "with_1e20_defects_per_cm3": {"fall_at_300_K_percent": 37, "added_thermal_resistivity_at_300_K_m_K_per_kW": 17, "conductivity_at_300_K_with_part_of_the_scattering_W_per_m_K": {"the change of mass alone": 34.9, "the change of the bonds alone": 22.9}, "other_conductivities_W_per_m_K": {"across c, at 300 K": {"pure": 36.1, "with_defects": 22.8}, "along c, at 300 K": {"pure": 35.5, "with_defects": 21.9}, "at 200 K": {"pure": 69.5, "with_defects": 35.0}, "at 400 K": {"pure": 24.7, "with_defects": 17.4}, "at 600 K": {"pure": 15.6, "with_defects": 12.4}, "with boundaries that limit free paths to 20 nm, at 300 K": {"pure": 12.7, "with_defects": 8.57}, "with boundaries that limit free paths to 100 nm, at 300 K": {"pure": 21.2, "with_defects": 12.5}, "with boundaries that limit free paths to 1000 nm, at 300 K": {"pure": 29.9, "with_defects": 17.5}}, "below_which_half_of_the_heat_is_carried_by_relaxation_times_at_300_K": {"frequency_THz": {"pure": 5.0}, "free_path_nm": {"pure": 49}}, "mean_scattering_rates_of_phonons_at_300_K_per_ns": {"2 THz": {"by_the_defects": 4.0, "by_their_mass_alone": 0.029, "by_their_bonds_alone": 3.9, "in_the_pure_crystal": 36}, "3 THz": {"by_the_defects": 24, "by_their_mass_alone": 0.16, "by_their_bonds_alone": 22, "in_the_pure_crystal": 81}, "4 THz": {"by_the_defects": 140, "by_their_mass_alone": 0.57, "by_their_bonds_alone": 100, "in_the_pure_crystal": 140}, "6 THz": {"by_the_defects": 470, "by_their_mass_alone": 5.0, "by_their_bonds_alone": 450, "in_the_pure_crystal": 280}, "8 THz": {"by_the_defects": 350, "by_their_mass_alone": 16, "by_their_bonds_alone": 350, "in_the_pure_crystal": 360}, "12 THz": {"by_the_defects": 300, "by_their_mass_alone": 27, "by_their_bonds_alone": 300, "in_the_pure_crystal": 380}}}, "lowest_resonance": {"frequency_THz": 4.5}, "the_guest's_neighbours": [{"to": "1 O", "distance_Å": 1.6, "stretching_constant_eV_per_Å2": 23.4}, {"to": "1 O", "distance_Å": 1.62, "stretching_constant_eV_per_Å2": 21.1}, {"to": "1 Al", "distance_Å": 2.37, "stretching_constant_eV_per_Å2": 4.9}, {"to": "1 Al", "distance_Å": 2.87, "stretching_constant_eV_per_Å2": 2.0}, {"to": "1 Al", "distance_Å": 2.99, "stretching_constant_eV_per_Å2": 1.1}, {"to": "1 Al", "distance_Å": 3.13, "stretching_constant_eV_per_Å2": 0.3}], "O's_neighbours_in_the_pure_crystal": [{"to": "2 Al", "distance_Å": 1.86, "stretching_constant_eV_per_Å2": 6.4}, {"to": "2 Al", "distance_Å": 1.97, "stretching_constant_eV_per_Å2": 1.6}], "principal_stiffnesses_against_moving_that_atom_alone_eV_per_Å2": {"S": [10.1, 32.3, 36.3], "O in the pure crystal": [11.6, 18.5, 23.9]}}}, "agreement": "At 300 K, 1e20 of these defects per cm³ lower the mean conductivity by 38% in r²SCAN, 37% in HSE06 and 37% in PBEsol. So the methods agree closely on the added resistivity, whose largest value is 1.06 times the smallest. Beside that of the O that it replaces, the guest's mean stiffness is 43% higher in r²SCAN, 53% higher in HSE06 and 45% higher in PBEsol. In every method the change of the bonds alone scatters more than that of mass. The lowest resonance is at 4.6 THz in r²SCAN, 4.6 THz in HSE06 and 4.5 THz in PBEsol.", "structure": {"host": {"cell_in_Å": {"r²SCAN": {"a": 4.754, "c": 12.98}, "HSE06": {"a": 4.751, "c": 12.973}, "PBEsol": {"a": 4.773, "c": 13.008}}, "sites_in_r²SCAN": [["Al", "12c", 0.0, 0.0, 0.1482], ["O", "18e", 0.3063, 0.0, 0.25]], "starting_structure": "a measured one from the Crystallography Open Database"}, "the_guest's_place_in_r²SCAN_as_fractions_of_the_cell": [0.032, 0.001, 0.229], "nearby_atoms_in_r²SCAN_in_Å_from_the_guest_with_x_along_a_and_y_in_the_plane_of_a_and_b": [["S", 0.0, 0.0, 0.0], ["O", -0.93, 1.25, 0.34], ["O", -0.87, -1.31, 0.32], ["Al", -0.12, 0.01, -2.36], ["O", 0.83, 1.49, -1.95], ["O", 0.63, -1.57, -1.96], ["O", -1.87, 0.09, -1.94], ["Al", -0.14, -2.81, -0.63], ["Al", 2.34, 1.53, -0.7], ["O", 0.61, 1.49, 2.48], ["O", 0.79, -1.43, 2.48], ["Al", -2.58, 1.36, -0.62], ["Al", -0.14, 2.75, 1.19], ["Al", 2.28, -1.49, 1.25], ["Al", -0.15, -0.01, 3.09], ["O", -1.83, -0.1, 2.49], ["Al", -2.55, -1.36, 1.18]]}, "notes": {"on all the methods": ["These values are for this defect alone, spread at random, with no clusters or precipitates. The higher concentrations may be far more than the crystal can dissolve.", "A charged defect comes with free carriers or with other defects that balance its charge, and their own scattering is left out, as is any heat that carriers conduct. For a shallow dopant, the free carriers can scatter more than the dopant does.", "The charge's pull on the ions is included only within the supercell. In 16 tests in r²SCAN, carrying it on to 11 Å by Coulomb's law typically raised the added resistivity by about 10% (from −4 to +21%), so it's probably a little low here, unless other charges screen that pull. The rates at the lowest frequencies typically rose by half, and at most nearly threefold, while some others fell. In 56 more tests it moved the lowest resonance by over 10% in about a tenth, and at most by a factor of two.", "In r²SCAN the guest has moved 1.3 Å off the site of the O that it replaces, so it isn't a plain substitution, and is more like an interstitial beside a vacancy.", "Spin–orbit coupling is left out.", "In r²SCAN, the added resistivity at 1e20 per cm³ changes by 0.29% without the finest mesh of wavevectors, by relaxation times, and by 1.4% if the second neighbours' own force constants come from the strain alone.", "One of the pure crystal's shear moduli can be found from its long waves in two ways, which elasticity requires to agree. As speeds of sound, they differ by 7% in r²SCAN, probably from errors in the supercell's most distant force constants. ", "The pure crystal's own force constants and scattering rates were calculated once beforehand, in 304 core-hours, which the runs below leave out.", "VASP prints its BRMIX warning once in a charged cell's first, rough run, since that starts from neutral atoms' density. That one is harmless."]}, "run_times": ["r²SCAN relaxation in VASP, 2 runs (80 to 160 atoms): 578 to 994 s each on 16 vCPUs (Intel Xeon).", "r²SCAN force constants in VASP, 14 runs (80 to 160 atoms): 1,328 to 2,699 s each on 16 vCPUs (AMD EPYC, Intel Xeon).", "the change in the force constants, and the supercell's stability, 10 runs: 1 to 3 s each on 4 vCPUs (AMD EPYC, Intel Xeon).", "the change in the force constants, matched between the supercells, 3 runs: 1 to 2 s each on 4 vCPUs (AMD EPYC).", "the T-matrix, and the Boltzmann equation in phono3py, 3 runs: 275 to 367 s each on 16 vCPUs (AMD EPYC, Intel Xeon).", "the scattering's phase shifts, for any resonances, 3 runs: 97 to 107 s each on 16 vCPUs (Intel Xeon).", "HSE06 relaxation in VASP (80 atoms): 512 s on 16 vCPUs (Intel Xeon).", "HSE06 force constants in VASP, 6 runs (80 atoms): 1,445 to 3,206 s each on 16 vCPUs (AMD EPYC, Intel Xeon).", "PBEsol relaxation in VASP (80 atoms): 153 s on 16 vCPUs (Intel Xeon).", "PBEsol force constants in VASP (80 atoms): 1,401 s on 16 vCPUs (Intel Xeon)."]}